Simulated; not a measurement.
{"formula": "Ti2SeS3", "space_group": "R-3m", "property": "orbital make-up of the electronic states", "method": {"name": "r²SCAN+rVV10, with Löwdin's projections of the states", "program": "our DFT code", "known_error": "In our tests on 61 crystals, our DFT code and VASP agreed within 0.05 eV on a centre and 1 point on a share nine times in ten, but another choice of orbitals often changes a share by 10 to 60% of itself, and typically moves a centre by 0.1 eV, or by 0.3 for an early metal's d and 0.7 for a metal's p."}, "notes": ["Our DFT code projects the states on free atoms' orbitals, made orthogonal by Löwdin's method, and our own script averages over energy, so counts and shares are approximate.", "A shell's centre is the mean energy of the middle 80% of its filled states, over all its element's atoms, and its marks are the means around their 10% and 90% points. Its count includes its share of the bonds, so a formally empty shell has one too.", "Energies are from the Fermi level, and states are counted down to −17 eV. A shell may have gaps between its marks, so its centre is a mean and needn't be a level. Weight in a distant band can pull a mark far out, and the centre too.", "Densities of states are of both spins, and are converged to about 5%, except beside narrow peaks and in dips. Those at the Fermi level are averaged over about 0.1 eV, so beside a steep edge they take in its tail.", "The rest of the states lies in shells that aren't named, such as most elements' outer s, or in no orbital, as between the atoms. Most metals' empty p shells aren't projected on, so their neighbours' counts and shares take in part of that weight.", "These states are calculated without spin–orbit coupling, which would split Se 4p."], "caution": "The crystal's structure or ground state is in some doubt; see the notes after the results.", "values": {"filled_shells": {"Ti 3d": {"electrons_per_atom": 2.6, "centre_eV": null, "lower_mark_eV": null, "upper_mark_eV": -1.6}, "Se 4p": {"electrons_per_atom": 4.4, "centre_eV": -2.72, "lower_mark_eV": -4.7, "upper_mark_eV": -1.0}, "S 3p": {"electrons_per_atom": 4.6, "centre_eV": -3.13, "lower_mark_eV": -4.8, "upper_mark_eV": -1.4}}, "states_at_the_fermi_level_per_eV_per_atom": 0.068, "mean_states_per_eV_per_atom_in_ranges_from_the_fermi_level": {"−1.5 to 0 eV": 0.32, "−0.3 to 0 eV": 0.062, "0 to 0.3 eV": 0.17, "0 to 1.5 eV": 0.61}, "shares_at_the_fermi_level_percent": {"Ti 3d": 53, "S 3p": 26, "Se 4p": 17, "the rest": 4}, "states_at_the_fermi_level_per_eV_per_atom_of_its_element": {"Ti 3d": 0.11, "Se 4p": 0.071, "S 3p": 0.035}}, "structure": {"cell": {"a": 6.878, "c": 18.139}, "sites": [["Ti", "3a", 0, 0, 0], ["Ti", "9e", 0.5, 0, 0], ["Se", "6c", 0, 0, 0.2459], ["S", "18h", 0.1662, 0.8338, 0.5902]], "relaxed_in": "r²SCAN+rVV10", "starting_structure": "a calculated one from the Alexandria database"}, "ground_state": {"method": "r²SCAN+rVV10", "program": "our DFT code", "energy_above_hull_meV_per_atom": 14, "magnetic_order": "none"}, "notes_on_the_results": {"notes": ["Part of Ti 3d lies far down, among the s bands, which pull its lower mark down to −8.0 eV, and can pull its centre too, which comes out at −3.27 eV, so neither is given as a value.", "Within 1.5 eV of the Fermi level the density of states, per eV and atom and averaged over about 0.1 eV, is highest (1.54) at the upper end of that range. Within 1.5 eV of the Fermi level it is lowest (0.049) at −0.05 eV.", "The remaining notes are on the crystal's structure and ground state.", "The ground state's bands, in r²SCAN+rVV10, touch or overlap only slightly, and that functional can close a real gap."]}, "run_times": {"this_property": ["Our DFT code, r²SCAN+rVV10 single point with density of states (12 atoms, 7×7×7 k-mesh, 12×12×12 k-mesh for the density of states): 24 s on 16 vCPUs (AMD EPYC)."]}}